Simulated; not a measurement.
{"formula": "FeV2O6", "space_group": "P2_1/c", "property": "orbital make-up of the electronic states", "method": {"name": "r²SCAN+U (U = 2.5 eV on Fe and 1 eV on V), with Löwdin's projections of the states", "program": "our DFT code", "known_error": "In our tests on eleven compounds of Cr to Ni, VASP's U, which acts on other orbitals than our DFT code's, gave the d states 1 to 9 points more of the valence edge, in one made the lowest empty state another band's, and moved the d states' centre up by up to 0.4 eV and the anion's p down by up to 0.6 in the five where those were compared, while another choice of orbitals often changes a share by 10 to 60% of itself."}, "notes": ["Our DFT code projects the states on free atoms' orbitals, made orthogonal by Löwdin's method, and our own script averages over energy, so counts and shares are approximate.", "A shell's centre is the mean energy of the middle 80% of its filled states, over all its element's atoms, and its marks are the means around their 10% and 90% points. Its count includes its share of the bonds, so a formally empty shell has one too.", "What a shell has below the lowest energy that is counted, as in the 2s bands of N, O and F, is left out, so its count can be short.", "Energies are from the valence-band top, and states are counted down to −12 eV. A shell may have gaps between its marks, so its centre is a mean and needn't be a level. Weight in a distant band can pull a mark far out, and the centre too.", "The U lowers the filled states of the shell that it acts on and raises the empty ones, so these figures depend on its size.", "The shares of the highest filled and the lowest empty state are means over any states that are degenerate with them. Those within 0.3 eV can differ, since a flatter band nearby can outweigh that state.", "The rest of the states lies in shells that aren't named, such as most elements' outer s, or in no orbital, as between the atoms. Most metals' empty p shells aren't projected on, so their neighbours' counts and shares take in part of that weight.", "The remaining notes are on the crystal's structure and ground state.", "In our tests on oxides, the gap in r²SCAN with a U missed measured ones by 0.5 eV on average, and was about as often too wide as too narrow.", "r²SCAN+U can choose the wrong magnetic order, or give one to a crystal that really has none.", "With a U, an order of the d orbitals can distort a crystal far more than it really does."], "caution": "The crystal's structure or ground state is in some doubt; see the notes after the results.", "values": {"filled_shells": {"Fe 3d": {"electrons_per_atom": 5.6, "centre_eV": -6.68, "lower_mark_eV": -7.9, "upper_mark_eV": -2.7}, "V 3d": {"electrons_per_atom": 2.9, "centre_eV": -4.18, "lower_mark_eV": -6.3, "upper_mark_eV": -0.7}, "O 2p": {"electrons_per_atom": 4.9, "centre_eV": -3.86, "lower_mark_eV": -6.3, "upper_mark_eV": -1.7}}, "shares_within_0.3_eV_of_the_valence_band_top_percent": {"V 3d": 66, "O 2p": 25, "Fe 3d": 7, "the rest": 2}, "shares_within_0.3_eV_of_the_conduction_band_bottom_percent": {"V 3d": 59, "Fe 3d": 28, "O 2p": 11, "the rest": 2}, "shares_of_the_highest_filled_state_percent": {"V 3d": 63, "O 2p": 28, "Fe 3d": 7, "the rest": 2}, "shares_of_the_lowest_empty_state_percent": {"V 3d": 69, "Fe 3d": 19, "O 2p": 10, "the rest": 3}}, "structure": {"cell": {"a": 4.836, "b": 13.451, "c": 5.494, "beta": 91.09}, "sites": [["Fe", "4e", 0.2428, 0.0008, 0.3136], ["V", "4e", 0.2361, 0.6629, 0.3317], ["V", "4e", 0.2731, 0.1642, 0.8213], ["O", "4e", 0.0572, 0.5954, 0.6022], ["O", "4e", 0.0913, 0.2496, 0.6419], ["O", "4e", 0.0985, 0.5796, 0.1215], ["O", "4e", 0.4087, 0.0808, 0.6209], ["O", "4e", 0.4175, 0.7403, 0.619], ["O", "4e", 0.4231, 0.0943, 0.1109]], "relaxed_in": "r²SCAN+U (U = 2.5 eV on Fe and 1 eV on V)", "starting_structure": "a guess, made by putting other elements into a known structure and scaling its cell"}, "ground_state": {"method": "r²SCAN+U", "program": "our DFT code", "energy_above_hull_meV_per_atom": 25, "magnetic_order": "antiferromagnetic"}, "notes_on_the_results": {"notes": ["The remaining notes are on the crystal's structure and ground state.", "The crystal's relaxation began in space group Pbcn with 36 atoms in the primitive cell, and didn't keep that symmetry.", "Another structure of this formula, one from the Materials Project in space group C2/c, lies 10 meV per atom below the crystal.", "The electrons with a U may settle in several states, and this is the lowest that a search found in this cell."]}, "run_times": {"this_property": ["Our DFT code, r²SCAN+U single point with density of states (72 atoms, 45 k-points, 300-point k-mesh for the density of states, spin-polarised): 19 min on 16 vCPUs (Intel Xeon)."]}}